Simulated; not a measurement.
{"formula": "BaMn(AsO4)2", "space_group": "C2/m", "property": "band gap and magnetic moments under pressure", "method": {"name": "r²SCAN+U (U = 1.7 eV on Mn), from cells of slightly less and more volume with the shape and atoms relaxed, at 0 K", "program": "dft", "known_error": "In our tests of r²SCAN on nine mostly stiff crystals without moments, the gap's dE/d ln V was on average 1.0 eV from the measured one and its dE/dP 7 meV per GPa, though a soft crystal's error per GPa can be many times that, and those tests say nothing of a magnet's slopes."}, "notes": ["The remaining notes are on the crystal's structure and ground state.", "In our tests on oxides, the gap in r²SCAN with a U missed measured ones by 0.5 eV on average, and was about as often too wide as too narrow.", "r²SCAN+U can choose the wrong magnetic order, or give one to a crystal that really has none."], "values": {"gap_slope_with_pressure_meV_per_GPa": 29.3, "gap_slope_with_log_volume_eV": -1.7, "least_direct_gap_slope_with_log_volume_eV": -1.55, "log_moment_slope_with_log_volume": 0.2, "hydrostatic_bulk_modulus_GPa": 57.8}, "structure": {"cell": {"a": 8.114, "b": 5.345, "c": 7.764, "beta": 94.96}, "sites": [["Ba", "2a", 0, 0, 0], ["Mn", "2c", 0, 0, 0.5], ["As", "4i", 0.3717, 0, 0.6922], ["O", "4i", 0.2302, 0, 0.521], ["O", "4i", 0.3149, 0, 0.8927], ["O", "8j", 0.0029, 0.244, 0.3214]], "relaxed_in": "r²SCAN+U (U = 1.7 eV on Mn)", "starting_structure": "a calculated one from the Alexandria database"}, "ground_state": {"method": "r²SCAN+U", "program": "dft", "energy_above_hull_meV_per_atom": 3, "band_gap_eV": 2.31, "magnetic_order": "antiferromagnetic"}, "notes_on_the_results": {"notes": ["With 2% less and more volume (steps of 0.02 in ln V), and the shape and atoms relaxed, in the same magnetic order, the pressure changes by +1.20 and −1.12 GPa, which is a bulk modulus of 57.8 GPa. Each 1% of volume changes a by 0.47%, b by 0.10% and c by 0.39%, and the angles too.", "The r²SCAN+U gap changes by +33 meV when squeezed and by −35 meV when stretched, so dE/d ln V is −1.70 eV and dE/dP is 29.3 meV per GPa.", "The least direct gap changes by +30 meV when squeezed and by −31 meV when stretched, so its dE/d ln V is −1.55 eV and its dE/dP is 26.7 meV per GPa.", "The integral of the spin density's size, which is 0.28 μB per atom, changes by −0.39% when squeezed and by +0.41% when stretched, so d ln m/d ln V is 0.20."]}, "run_times": {"this_property": ["r²SCAN+U relaxation in a fixed cell, 11 runs (24 atoms, 128 k-points, spin-polarised): from 72 s (3 steps) to 2.8 min (6 steps) on 16 vCPUs (AMD EPYC), summing to 19 min.", "r²SCAN+U single point with band energies, 3 runs (24 atoms, 128 k-points, spin-polarised): from 57 s (bands at 79 k-points) to 76 s (bands at 80 k-points) on 16 vCPUs (AMD EPYC), summing to 3.3 min.", "Together these used 5.9 vCPU-hours."]}}